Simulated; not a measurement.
{"formula": "V6PdAl", "space_group": "Pm-3", "property": "plasma frequency and Fermi velocity", "method": {"name": "r²SCAN", "program": "The DFT code and BoltzTraP2 26.3.1", "known_error": "In our tests on 28 metals, its plasma frequencies missed the measured ones by 13% in the median and were mostly too high, most of all in the magnets Fe and FeSn, at 1.7 and 2.6 times the measured."}, "notes": ["BoltzTraP2 interpolated the bands from 892 irreducible k-points. The sums over the Fermi surface are at 300 K, without spin–orbit coupling, averaged over magnetic domains. The plasma frequency is Drude's, unscreened. All electrons are taken to have one mean free path λ, which isn't calculated. Correlations that make electrons heavier are left out.", "These are the figures of the magnetic order that is given, and can change much with that order."], "caution": "The crystal's structure or ground state is in some doubt; see the notes after the results.", "structure": {"cell": {"a": 4.798}, "sites": [["V", "6f", 0.2496, 0, 0.5], ["Pd", "1a", 0, 0, 0], ["Al", "1b", 0.5, 0.5, 0.5]], "relaxed_in": "r²SCAN", "starting_structure": "a calculated one from the Open Quantum Materials Database"}, "values": {"plasma_frequency_eV": 2.34, "rms_fermi_velocity_1e5_m_per_s": 1.72, "resistivity_times_mean_free_path_1e-16_ohm_m2": 17.3}, "ground_state": {"method": "r²SCAN", "program": "dft", "energy_above_hull_meV_per_atom": 64, "magnetic_order": "antiferromagnetic"}, "notes_on_the_results": {"notes": ["On their own k-mesh, these sums have 0.97 states per eV and atom at the Fermi level.", "The remaining notes are on the crystal's structure and ground state.", "DFT often gives a metal weak moments that the real one lacks, so this one's may not be real.", "In its magnetic order, a distortion strains the crystal by up to 0.5% and shifts atoms by up to 0.01 Å, which is averaged out in the structure that is given."]}, "run_times": {"this_property": ["r²SCAN single point with band energies, 6 runs (8 atoms, 864 k-points, spin-polarised): from 27 s (bands at 120 k-points) to 48 s (bands at 342 k-points) on 16 vCPUs (AMD EPYC), summing to 3.6 min.", "BoltzTraP2, band interpolation and Boltzmann transport, 3 runs (8 atoms, 12 bands): from 5 s (120 irreducible k-points) to 8 s (892 irreducible k-points) on 4 vCPUs (Intel Xeon), summing to 18 s.", "Together these used 59 vCPU-minutes."]}}